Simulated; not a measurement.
{"formula": "Cs2VTeSe2", "space_group": "C2/m", "property": "electric field gradients and quadrupole couplings", "method": {"name": "r²SCAN+rVV10", "program": "dft", "known_error": "In our tests on 74 crystals, none a known magnet or with a U, 83 quadrupole couplings lay typically 10% from the measured ones, but small ones can be far off, and in four salts with nearly degenerate d orbitals Fe's Mössbauer splittings were mostly 1.6 to 3 times too large."}, "notes": ["The gradients are for atoms at rest. Vzz is the tensor's principal value of largest size. A coupling is the size of eQVzz/h, for the isotope's tabulated quadrupole moment Q (Stone, IAEA, INDC(NDS)-0833, 2021). A site's number counts its element's sites in the structure's order.", "Spin–orbit coupling is left out, which can move the gradients at and beside Te. In our tests it moved some heavy elements' by next to nothing, and Bi's in Bi₂Se₃ by over half.", "The gradients are those of the magnetic state, whose order, uneven filling of the orbitals or slight distortion can give a site a gradient or an asymmetry that the structure's symmetry forbids. Where it makes a site's atoms differ, the largest is given. An NQR line leaves out the hyperfine field of that order, which would split it.", "The remaining notes are on the crystal's structure and ground state.", "Without a U, the gap in r²SCAN+rVV10 of a compound with moments on an open d shell can be several times too narrow.", "r²SCAN+rVV10 can choose the wrong magnetic order, or give one to a crystal that really has none."], "caution": "Some of these results are doubtful; see the notes after them.", "values": {"sites": {"Cs1": {"Vzz_1e21_V_per_m2": 5.58, "asymmetry": 0.24, "isotope": "133Cs", "quadrupole_coupling_size_MHz": 0.463, "highest_NQR_line_MHz": 0.099}, "Cs2": {"Vzz_1e21_V_per_m2": -2.24, "asymmetry": 0.82, "isotope": "133Cs", "quadrupole_coupling_size_MHz": 0.186, "highest_NQR_line_MHz": 0.037}, "V": {"Vzz_1e21_V_per_m2": 5.98, "asymmetry": 0.64, "Vzz_axis": "at 36° to its shortest bond (to Se)", "isotope": "51V", "quadrupole_coupling_size_MHz": 7.52, "highest_NQR_line_MHz": 1.54}, "Te": {"Vzz_1e21_V_per_m2": -7.53, "asymmetry": 0.32}, "Se1": {"Vzz_1e21_V_per_m2": -2.33, "asymmetry": 0.17}, "Se2": {"Vzz_1e21_V_per_m2": 3.55, "asymmetry": 0.76}}}, "structure": {"cell": {"a": 14.364, "b": 7.567, "c": 10.468, "beta": 125.16}, "sites": [["Cs", "4i", 0.0753, 0, 0.3554], ["Cs", "4i", 0.2754, 0, 0.164], ["V", "4i", 0.3983, 0, 0.8427], ["Te", "4i", 0.3998, 0, 0.6048], ["Se", "4g", 0, 0.2513, 0], ["Se", "4i", 0.2178, 0, 0.7778]], "relaxed_in": "r²SCAN+rVV10", "starting_structure": "a calculated one from the Open Quantum Materials Database"}, "ground_state": {"method": "r²SCAN+rVV10", "program": "dft", "energy_above_hull_meV_per_atom": 26, "magnetic_order": "antiferromagnetic"}, "notes_on_the_results": {"notes": ["By Löwdin's projections, V's d orbitals hold 3.77 electrons, and dxy + dx²−y² − (dxz + dyz)/2 − dz² is +0.41, with z along the axis of Vzz. These counts move charge from anions to cations, so they compare only between sites with like neighbours, and to about 0.03 electron. A positive imbalance makes Vzz more positive, but uneven p orbitals, which aren't counted, often outweigh it.", "Where the asymmetry is near 1, Vzz's sign and axis say little."]}, "run_times": {"this_property": ["r²SCAN+rVV10 single point with electric field gradients (24 atoms, 48 k-points, spin-polarised): 2.4 min on 16 vCPUs (Intel Xeon).", "r²SCAN+rVV10 single point (24 atoms, 48 k-points, spin-polarised): 2.4 min on 16 vCPUs (Intel Xeon).", "Together these used 77 vCPU-minutes."]}}